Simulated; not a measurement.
{"formula": "MgZnS2", "space_group": "R3m", "property": "band gap", "method": {"name": "HSE06, without phonons or spin–orbit coupling, but for the values that name the coupling", "program": "dft", "known_error": "In our tests on 150 semiconductors to which it gave 1 to 4 eV, HSE06 missed the measured gap by 0.3 eV on average, and was up to about 1 eV too narrow in ionic ones."}, "values": {"band_gap_eV": 3.64, "gap_type": "direct", "valence_top_at": "Γ", "conduction_bottom_at": "Γ", "least_direct_gap_eV": 3.64, "band_gap_with_spin_orbit_eV": 3.62}, "structure": {"cell": {"a": 3.904, "c": 19.182}, "sites": [["Mg", "3a", 0, 0, 0], ["Zn", "3a", 0, 0, 0.4997], ["S", "3a", 0, 0, 0.378], ["S", "3a", 0, 0, 0.8721]], "relaxed_in": "r²SCAN", "starting_structure": "a calculated one from the Alexandria database"}, "ground_state": {"method": "r²SCAN", "program": "dft", "energy_above_hull_meV_per_atom": 34, "band_gap_eV": 3.03, "magnetic_order": "none"}, "notes_on_the_results": {"notes": ["The gap with spin–orbit coupling is HSE06's, less the 0.02 eV that the coupling takes from the gap in r²SCAN on this structure."]}, "run_times": {"this_property": ["HSE06 single point with band energies (4 atoms, 64 k-points, bands at 1 k-point): 7 s on 16 vCPUs (AMD EPYC).", "r²SCAN+SOC single point with band energies (4 atoms, 108 k-points, with a search for the band edges over many further k-points): 13 s on 4 vCPUs (AMD EPYC).", "Together these used 2.7 vCPU-minutes.", "Of these, the runs added for a study of the band edges with spin–orbit coupling (methods run: r²SCAN+SOC) used 52 vCPU-seconds.", "A calculation may also rest on runs that weren't added for it."]}}